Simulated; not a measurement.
{"formula": "CsBe2(HPO4)(PO4)", "space_group": "P-1", "property": "electric field gradients and quadrupole couplings", "method": {"name": "r²SCAN", "program": "dft", "known_error": "In our tests on 74 crystals, 83 quadrupole couplings of various elements lay typically 10% from the measured ones, and within 25% four times in five, though small ones can be far off."}, "notes": ["The gradients are for atoms at rest. Vzz is the tensor's principal value of largest size. A coupling is the size of eQVzz/h, for the isotope's tabulated quadrupole moment Q (Stone, IAEA, INDC(NDS)-0833, 2021). A site's number counts its element's sites in the structure's order.", "Our tests had no ²H. Where water or a CH₃, NH₃ or NH₄ group turns, a measured coupling is an average, and can be far smaller.", "The remaining notes are on the crystal's structure and ground state.", "The gap in r²SCAN is typically 20 to 30% too narrow, by our tests."], "caution": "Some of these results are doubtful; see the notes after them.", "values": {"sites": {"Cs1": {"Vzz_1e21_V_per_m2": -5.46, "asymmetry": 0.23, "isotope": "133Cs", "quadrupole_coupling_size_MHz": 0.453, "highest_NQR_line_MHz": 0.096}, "Cs2": {"Vzz_1e21_V_per_m2": 5.78, "asymmetry": 0.63, "isotope": "133Cs", "quadrupole_coupling_size_MHz": 0.479, "highest_NQR_line_MHz": 0.098}, "Be1": {"Vzz_1e21_V_per_m2": 0.31, "asymmetry": 0.54, "isotope": "9Be", "quadrupole_coupling_size_MHz": 0.398, "highest_NQR_line_MHz": 0.208}, "Be2": {"Vzz_1e21_V_per_m2": 0.062, "asymmetry": 0.47, "isotope": "9Be", "quadrupole_coupling_size_MHz": 0.079, "highest_NQR_line_MHz": 0.041}, "Be3": {"Vzz_1e21_V_per_m2": -0.076, "asymmetry": 0.82, "isotope": "9Be", "quadrupole_coupling_size_MHz": 0.098, "highest_NQR_line_MHz": 0.054}, "Be4": {"Vzz_1e21_V_per_m2": 0.29, "asymmetry": 0.59, "isotope": "9Be", "quadrupole_coupling_size_MHz": 0.37, "highest_NQR_line_MHz": 0.196}, "H1": {"Vzz_1e21_V_per_m2": 3.1, "asymmetry": 0.13, "isotope": "2H", "quadrupole_coupling_size_MHz": 0.214, "highest_NQR_line_MHz": 0.167}, "H2": {"Vzz_1e21_V_per_m2": 2.1, "asymmetry": 0.14, "isotope": "2H", "quadrupole_coupling_size_MHz": 0.145, "highest_NQR_line_MHz": 0.114}, "P1": {"Vzz_1e21_V_per_m2": 2.53, "asymmetry": 0.41}, "P2": {"Vzz_1e21_V_per_m2": 2.47, "asymmetry": 0.39}, "P3": {"Vzz_1e21_V_per_m2": 1.23, "asymmetry": 0.62}, "P4": {"Vzz_1e21_V_per_m2": -2.65, "asymmetry": 0.79}, "O1": {"Vzz_1e21_V_per_m2": 9.58, "asymmetry": 0.35, "Vzz_axis": "towards a neighbouring P", "isotope": "17O", "quadrupole_coupling_size_MHz": 5.93, "highest_NQR_line_MHz": 1.74}, "O2": {"Vzz_1e21_V_per_m2": 9.73, "asymmetry": 0.09, "Vzz_axis": "towards a neighbouring P", "isotope": "17O", "quadrupole_coupling_size_MHz": 6.02, "highest_NQR_line_MHz": 1.8}, "O3": {"Vzz_1e21_V_per_m2": 9.71, "asymmetry": 0.07, "Vzz_axis": "towards a neighbouring P", "isotope": "17O", "quadrupole_coupling_size_MHz": 6.01, "highest_NQR_line_MHz": 1.8}, "O4": {"Vzz_1e21_V_per_m2": 9.25, "asymmetry": 0.6, "Vzz_axis": "towards a neighbouring P", "isotope": "17O", "quadrupole_coupling_size_MHz": 5.73, "highest_NQR_line_MHz": 1.62}, "O5": {"Vzz_1e21_V_per_m2": 10.6, "asymmetry": 0.02, "Vzz_axis": "towards a neighbouring P", "isotope": "17O", "quadrupole_coupling_size_MHz": 6.54, "highest_NQR_line_MHz": 1.96}, "O6": {"Vzz_1e21_V_per_m2": 9.77, "asymmetry": 0.06, "Vzz_axis": "towards a neighbouring P", "isotope": "17O", "quadrupole_coupling_size_MHz": 6.05, "highest_NQR_line_MHz": 1.81}, "O7": {"Vzz_1e21_V_per_m2": 9.84, "asymmetry": 0.03, "Vzz_axis": "towards a neighbouring P", "isotope": "17O", "quadrupole_coupling_size_MHz": 6.09, "highest_NQR_line_MHz": 1.83}, "O8": {"Vzz_1e21_V_per_m2": 9.34, "asymmetry": 0.1, "Vzz_axis": "towards a neighbouring P", "isotope": "17O", "quadrupole_coupling_size_MHz": 5.78, "highest_NQR_line_MHz": 1.73}, "O9": {"Vzz_1e21_V_per_m2": 9.85, "asymmetry": 0.22, "Vzz_axis": "towards a neighbouring P", "isotope": "17O", "quadrupole_coupling_size_MHz": 6.1, "highest_NQR_line_MHz": 1.81}, "O10": {"Vzz_1e21_V_per_m2": 10.2, "asymmetry": 0.03, "Vzz_axis": "towards a neighbouring P", "isotope": "17O", "quadrupole_coupling_size_MHz": 6.34, "highest_NQR_line_MHz": 1.9}, "O11": {"Vzz_1e21_V_per_m2": 11.2, "asymmetry": 0.78, "Vzz_axis": "at 35° to the line to its nearest atom, an H", "isotope": "17O", "quadrupole_coupling_size_MHz": 6.9, "highest_NQR_line_MHz": 1.89}, "O12": {"Vzz_1e21_V_per_m2": 12.1, "asymmetry": 0.82, "Vzz_axis": "at 30° to the line to its nearest atom, an H", "isotope": "17O", "quadrupole_coupling_size_MHz": 7.5, "highest_NQR_line_MHz": 2.05}, "O13": {"Vzz_1e21_V_per_m2": 9.74, "asymmetry": 0.52, "Vzz_axis": "towards a neighbouring P", "isotope": "17O", "quadrupole_coupling_size_MHz": 6.03, "highest_NQR_line_MHz": 1.73}, "O14": {"Vzz_1e21_V_per_m2": 9.51, "asymmetry": 0.07, "Vzz_axis": "towards a neighbouring P", "isotope": "17O", "quadrupole_coupling_size_MHz": 5.89, "highest_NQR_line_MHz": 1.76}, "O15": {"Vzz_1e21_V_per_m2": 9.57, "asymmetry": 0.11, "Vzz_axis": "towards a neighbouring P", "isotope": "17O", "quadrupole_coupling_size_MHz": 5.92, "highest_NQR_line_MHz": 1.77}, "O16": {"Vzz_1e21_V_per_m2": 9.32, "asymmetry": 0.48, "Vzz_axis": "towards a neighbouring P", "isotope": "17O", "quadrupole_coupling_size_MHz": 5.77, "highest_NQR_line_MHz": 1.66}}}, "structure": {"cell": {"a": 4.896, "b": 10.746, "c": 13.047, "alpha": 92.51, "beta": 92.49, "gamma": 91}, "sites": [["Cs", "2i", 0.2337, 0.2445, 0.3292], ["Cs", "2i", 0.2455, 0.7778, 0.1548], ["Be", "2i", 0.1659, 0.4317, 0.0429], ["Be", "2i", 0.2203, 0.9533, 0.8718], ["Be", "2i", 0.2877, 0.3314, 0.6644], ["Be", "2i", 0.316, 0.9351, 0.4626], ["H", "2i", 0.2303, 0.5034, 0.5493], ["H", "2i", 0.3311, 0.7251, 0.845], ["P", "2i", 0.1869, 0.0563, 0.6628], ["P", "2i", 0.2216, 0.6692, 0.457], ["P", "2i", 0.2778, 0.1534, 0.0425], ["P", "2i", 0.326, 0.5209, 0.84], ["O", "2i", 0.0809, 0.3651, 0.568], ["O", "2i", 0.091, 0.0957, 0.1187], ["O", "2i", 0.1106, 0.9733, 0.373], ["O", "2i", 0.1521, 0.517, 0.937], ["O", "2i", 0.1965, 0.288, 0.0218], ["O", "2i", 0.2301, 0.1922, 0.6986], ["O", "2i", 0.2257, 0.4226, 0.7619], ["O", "2i", 0.2591, 0.8014, 0.5029], ["O", "2i", 0.2731, 0.9718, 0.7485], ["O", "2i", 0.2746, 0.0814, 0.939], ["O", "2i", 0.2741, 0.652, 0.7955], ["O", "2i", 0.3112, 0.5884, 0.5501], ["O", "2i", 0.3628, 0.0324, 0.5664], ["O", "2i", 0.3748, 0.4927, 0.1277], ["O", "2i", 0.3972, 0.645, 0.3657], ["O", "2i", 0.4254, 0.8417, 0.9095]], "relaxed_in": "r²SCAN", "starting_structure": "a calculated one from the Materials Project"}, "ground_state": {"method": "r²SCAN", "program": "dft", "energy_above_hull_meV_per_atom": 0, "magnetic_order": "none"}, "notes_on_the_results": {"notes": ["By Löwdin's projections, O11's p orbital along the axis of Vzz holds 1.47 electrons, and the two across it 1.78 each on average; O12's p orbital along the axis of Vzz holds 1.46 electrons, and the two across it 1.79 each on average; O5's p orbital along the axis of Vzz holds 1.53 electrons, and the two across it 1.79 each on average. These counts move charge from anions to cations, so they compare only between sites with like neighbours, and to about 0.03 electron. In our tests such counts followed large changes of a gradient, but not always those of about 10%.", "Where the asymmetry is near 1, Vzz's sign and axis say little."]}, "run_times": {"this_property": ["r²SCAN single point with electric field gradients (56 atoms, 64 k-points): 32 s on 16 vCPUs (AMD EPYC).", "r²SCAN single point (56 atoms, 64 k-points): 55 s on 16 vCPUs (AMD EPYC).", "Together these used 23 vCPU-minutes."]}}